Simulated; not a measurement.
{"material": "amorphous SiO₂/largely crystalline HfO₂ with an oxide layer of 75% Sn and 25% Li", "family": "dipole layers between amorphous silica and largely crystalline hafnia", "design": {"dopant": "Sn", "codopant": "Li", "share": 25}, "added_cations_1e14_per_cm2": {"Li": 1.81, "Sn": 5.44}, "method": "Learned potentials made this structure. NEP89 quenched the two films, and PET-MAD relaxed them, and then, with every mass set to 25 u, melted the middle of the stack at 5000 K, held it at 3200 K for 4.5 ps, cooled it to 1400 K in 9 ps and then to 100 K, and relaxed it. r²SCAN at 500 eV (PAW, Γ point, dipole correction) then relaxed it for up to 12 steps, towards 0.12 eV/Å. Atoms tagged 0 stayed where the potentials put them, and those tagged 2 moved as one body. The undoped stacks' and crystalline oxides' values were calculated beforehand in the DFT code, with the same PAW files. A threshold shift is the vacuum step of a blank, which is the same stack with a layer of HfO₂, less this stack's.", "check_against_measurements": "This method missed its check: for six elements, differences between mean shifts were 0.32 V off, where 0.25 was allowed and predicting no change gives 0.44. That supports a large change's direction, and not its size. The other quantities are unchecked. No measured shift was compared for Li. No measured shift was compared for Sn.", "limits": "There is no silicon channel, gate metal or fixed charge, and the layer was put at the interface by hand. The potentials have no explicit long-range electrostatics. PET-MAD's energies favour large dipoles more than r²SCAN's do, so it probably exaggerates differences between layers. The slab's free faces can set its gap. The melt's height is fixed by an assumed volume for each oxide, which the added thickness mostly repeats.", "note": "This is one small glass. Its step scatters from glass to glass by 0.6 to 1.2 V, depending on the layer, so only the mean of many is a prediction. A state's shares are as the DFT code divides it among the atoms, and another division would give other shares.", "zero_of_the_shifts": "The blank only adds HfO₂ to HfO₂, which should shift nothing, yet its vacuum step lies 0.26 ± 0.05 V from that of the stack with no layer, for an unknown cause. So the zero of these shifts is unsure by about that much, and those from the blank were mostly more negative than the measured ones.", "threshold_shift_of_all_cells_V": {"mean": -0.307, "standard_error": 0.076, "cells": 122, "mean_from_the_stack_with_no_layer": -0.059}, "r2SCAN": {"vacuum_step_hafnia_less_silica_eV": -1.533, "slab_gap_eV": 3.046, "highest_filled_state_shares": {"Si": 0.0, "O": 0.95, "Hf": 0.04, "Li": 0.0, "Sn": 0.01}, "lowest_empty_state_shares": {"Si": 0.03, "O": 0.59, "Hf": 0.06, "Li": 0.01, "Sn": 0.32}, "threshold_shift_V": 0.053, "largest_force_left_eV_per_angstrom": 0.428, "dopants": {"Li": {"effective_coordination_number": 3.83, "oxygen_bond_angstrom": 1.957, "share_of_its_oxygens_on_Si": 0.38, "share_of_its_oxygens_on_Hf": 0.88}, "Sn": {"effective_coordination_number": 5.1, "oxygen_bond_angstrom": 2.041, "share_of_its_oxygens_on_Si": 0.36, "share_of_its_oxygens_on_Hf": 0.52}}, "Si_O_Si_bridges": 42, "oxygens_on_one_Si": 12, "O_O_bonds": 0}, "structure_from_the_learned_potentials": {"cell_angstrom": [10.5, 10.5, 29.0], "elements": "Si O Si O O O O O O Si O O Si O O O Si O O O Si O O O Si O O O O O Si O Si Si Si Si Si Si O O O O O Si Si O O O Si O O Si O Si Si O O Si O Si O O O O Si O O O O O Si O O Hf O O O O O O O O Hf Hf O Hf O O Hf O O O O O O O O O Hf Hf Hf Hf Hf Hf Hf O Hf O O O O O Hf Hf Hf Hf O O O Hf O O O Hf O O O Hf O O O O O Hf Hf O O O O Hf O Hf O O Li O O O Li Sn O O Sn O Sn Sn O O O Sn Sn O O O O", "tags": "001010011000010001111111000001010000111000110110110101100110010001101110211221221112112121212112221212111221111211212211222211222212122112121221111111111111111111111", "positions_angstrom": [[4.132, 8.754, 5.993], [2.688, 8.373, 5.292], [8.887, 10.048, 12.627], [7.721, 10.191, 6.355], [8.126, 8.671, 12.17], [3.812, 10.216, 6.601], [1.936, 1.716, 6.112], [4.138, 2.348, 10.382], [5.801, 8.005, 11.136], [5.612, 3.394, 6.705], [0.353, 2.418, 8.202], [10.269, 0.332, 6.708], [8.254, 7.881, 8.529], [9.423, 3.077, 10.325], [8.756, 3.938, 7.964], [3.432, 5.638, 8.412], [9.342, 2.672, 8.795], [2.068, 0.711, 10.751], [0.21, 4.971, 11.795], [8.027, 0.916, 12.306], [1.691, 5.618, 11.683], [7.363, 6.028, 12.298], [8.721, 6.789, 18.633], [1.58, 6.286, 10.194], [0.407, 1.832, 6.663], [3.043, 1.366, 8.381], [9.001, 9.326, 8.512], [4.945, 4.82, 6.282], [0.233, 7.231, 5.613], [8.014, 7.249, 9.987], [9.237, 6.753, 6.051], [3.495, 7.874, 9.9], [8.638, 3.799, 6.337], [2.546, 6.866, 9.036], [3.883, 5.871, 6.857], [1.753, 7.31, 6.139], [10.091, 3.496, 11.729], [8.617, 6.636, 17.028], [4.442, 10.223, 10.041], [9.83, 2.774, 5.836], [2.514, 5.866, 5.961], [5.71, 3.415, 8.309], [1.874, 0.462, 13.383], [1.06, 0.78, 12.038], [7.04, 8.724, 6.135], [6.689, 2.266, 10.479], [10.293, 10.279, 11.818], [8.46, 1.379, 8.317], [5.47, 3.201, 9.897], [9.191, 9.984, 14.18], [4.424, 7.41, 6.881], [7.301, 7.481, 11.428], [5.634, 8.903, 5.331], [7.597, 4.592, 13.076], [6.713, 1.775, 12.027], [9.16, 6.843, 7.674], [8.917, 5.226, 5.624], [3.411, 0.969, 9.891], [0.546, 2.313, 12.195], [3.354, 1.25, 6.813], [6.888, 8.104, 7.657], [8.883, 3.67, 12.784], [7.098, 3.296, 6.04], [4.581, 2.198, 6.301], [8.854, 0.055, 7.467], [2.68, 4.361, 11.796], [3.81, 9.154, 12.365], [1.863, 7.658, 7.758], [6.479, 3.305, 12.842], [5.297, 4.506, 10.837], [4.38, 8.802, 10.895], [8.114, 7.74, 5.389], [9.099, 1.534, 23.654], [8.511, 3.379, 15.973], [10.367, 4.988, 19.67], [6.29, 1.532, 23.704], [9.1, 5.036, 23.652], [4.122, 4.934, 17.9], [1.36, 3.283, 21.893], [3.855, 8.532, 23.655], [6.822, 9.112, 15.88], [5.941, 3.343, 16.578], [10.193, 6.946, 19.874], [10.394, 10.281, 23.281], [5.453, 2.962, 19.114], [3.42, 3.32, 19.215], [3.85, 1.539, 23.65], [4.191, 8.331, 18.141], [7.727, 1.533, 22.181], [10.322, 1.595, 19.05], [3.891, 6.782, 21.696], [2.804, 1.473, 19.895], [9.106, 8.534, 23.655], [4.505, 7.467, 15.347], [7.078, 6.125, 16.898], [3.847, 5.036, 23.656], [6.289, 5.032, 23.706], [3.885, 3.29, 21.695], [4.982, 9.091, 16.411], [5.144, 6.783, 23.281], [6.664, 1.595, 18.033], [2.479, 5.034, 22.179], [9.21, 3.39, 19.647], [6.253, 4.769, 18.405], [3.707, 6.734, 19.412], [6.61, 3.283, 21.892], [10.397, 6.783, 23.277], [1.563, 7.261, 15.963], [9.616, 5.374, 16.588], [7.828, 1.576, 19.952], [1.495, 3.589, 18.259], [9.136, 3.282, 21.698], [1.058, 5.181, 17.194], [1.095, 1.638, 17.457], [7.727, 5.033, 22.181], [3.555, 10.132, 19.279], [9.139, 10.282, 21.697], [1.04, 5.034, 23.703], [7.642, 4.684, 20.034], [9.097, 10.311, 19.586], [1.04, 1.532, 23.708], [6.296, 8.534, 23.707], [6.613, 10.282, 21.889], [5.14, 3.283, 23.279], [0.02, 8.9, 19.128], [2.156, 10.209, 17.842], [6.615, 6.784, 21.895], [5.147, 10.281, 23.279], [1.363, 10.284, 21.893], [3.89, 10.28, 21.698], [9.316, 8.019, 16.479], [9.14, 6.784, 21.695], [10.408, 2.815, 16.258], [2.482, 8.534, 22.181], [2.476, 1.534, 22.182], [5.185, 0.241, 18.153], [2.785, 5.038, 20.114], [1.366, 6.785, 21.887], [1.317, 6.804, 18.425], [10.39, 3.282, 23.281], [8.037, 3.422, 17.92], [7.732, 8.533, 22.182], [1.047, 8.532, 23.704], [8.033, 8.708, 20.18], [6.058, 6.124, 15.223], [5.612, 6.355, 19.444], [10.483, 10.44, 16.647], [7.776, 1.52, 16.038], [7.04, 7.496, 19.337], [4.057, 3.505, 15.844], [3.173, 2.264, 17.154], [7.956, 10.429, 17.978], [8.556, 10.044, 16.022], [4.1, 10.409, 15.318], [3.828, 0.361, 13.467], [0.865, 8.675, 17.247], [3.886, 2.515, 14.0], [2.361, 4.775, 15.683], [7.637, 4.767, 14.664], [2.943, 6.5, 14.662], [4.393, 3.91, 12.569], [2.75, 8.468, 20.138], [2.035, 6.64, 12.911], [4.523, 5.068, 14.247], [5.439, 0.946, 12.479]]}, "structure_after_r2SCAN": {"cell_angstrom": [10.5, 10.5, 29.0], "elements": "Si O Si O O O O O O Si O O Si O O O Si O O O Si O O O Si O O O O O Si O Si Si Si Si Si Si O O O O O Si Si O O O Si O O Si O Si Si O O Si O Si O O O O Si O O O O O Si O O Hf O O O O O O O O Hf Hf O Hf O O Hf O O O O O O O O O Hf Hf Hf Hf Hf Hf Hf O Hf O O O O O Hf Hf Hf Hf O O O Hf O O O Hf O O O Hf O O O O O Hf Hf O O O O Hf O Hf O O Li O O O Li Sn O O Sn O Sn Sn O O O Sn Sn O O O O", "tags": "001010011000010001111111000001010000111000110110110101100110010001101110211221221112112121212112221212111221111211212211222211222212122112121221111111111111111111111", "positions_angstrom": [[4.132, 8.754, 5.993], [2.688, 8.373, 5.292], [8.861, 10.089, 12.472], [7.721, 10.191, 6.355], [8.092, 8.713, 12.065], [3.812, 10.216, 6.601], [1.936, 1.716, 6.112], [4.111, 2.384, 10.392], [5.753, 8.053, 11.121], [5.612, 3.394, 6.705], [0.353, 2.418, 8.202], [10.269, 0.332, 6.708], [8.254, 7.881, 8.529], [9.338, 3.039, 10.343], [8.756, 3.938, 7.964], [3.432, 5.638, 8.412], [9.342, 2.672, 8.795], [2.043, 0.804, 10.754], [0.094, 4.986, 11.702], [7.954, 0.95, 12.288], [1.566, 5.637, 11.556], [7.276, 6.055, 12.19], [8.598, 6.95, 18.405], [1.464, 6.314, 10.082], [0.407, 1.832, 6.663], [3.043, 1.366, 8.381], [9.001, 9.326, 8.512], [4.945, 4.82, 6.282], [0.233, 7.231, 5.613], [7.973, 7.233, 9.958], [9.237, 6.753, 6.051], [3.461, 7.852, 9.936], [8.638, 3.799, 6.337], [2.546, 6.866, 9.036], [3.883, 5.871, 6.857], [1.753, 7.31, 6.139], [9.991, 3.506, 11.738], [8.438, 6.836, 16.8], [4.386, 10.236, 10.036], [9.83, 2.774, 5.836], [2.514, 5.866, 5.961], [5.71, 3.415, 8.309], [1.729, 0.406, 13.321], [0.962, 0.815, 11.978], [7.04, 8.724, 6.135], [6.635, 2.254, 10.452], [10.207, 10.363, 11.575], [8.46, 1.379, 8.317], [5.449, 3.223, 9.879], [9.344, 10.004, 13.98], [4.424, 7.41, 6.881], [7.248, 7.514, 11.373], [5.634, 8.903, 5.331], [7.463, 4.631, 12.972], [6.622, 1.778, 12.006], [9.16, 6.843, 7.674], [8.917, 5.226, 5.624], [3.386, 1.004, 9.894], [0.455, 2.341, 12.235], [3.354, 1.25, 6.813], [6.888, 8.104, 7.657], [8.813, 3.73, 12.844], [7.098, 3.296, 6.04], [4.581, 2.198, 6.301], [8.854, 0.055, 7.467], [2.569, 4.389, 11.595], [3.728, 9.176, 12.354], [1.863, 7.658, 7.758], [6.39, 3.321, 12.761], [5.262, 4.549, 10.782], [4.325, 8.826, 10.899], [8.114, 7.74, 5.389], [8.894, 1.674, 23.304], [8.447, 3.544, 15.689], [10.177, 5.039, 19.068], [6.084, 1.671, 23.354], [8.894, 5.176, 23.302], [3.99, 4.962, 17.56], [1.154, 3.423, 21.543], [3.65, 8.672, 23.305], [6.713, 9.339, 15.437], [5.746, 3.382, 16.316], [10.164, 6.998, 19.53], [10.189, 10.421, 22.931], [5.333, 3.09, 18.864], [3.319, 3.429, 19.017], [3.645, 1.679, 23.3], [4.048, 8.472, 17.883], [7.522, 1.673, 21.831], [10.118, 1.694, 18.845], [3.686, 6.922, 21.346], [2.619, 1.581, 19.578], [8.9, 8.674, 23.305], [4.426, 7.526, 15.15], [6.881, 6.369, 16.664], [3.642, 5.176, 23.306], [6.084, 5.172, 23.356], [3.679, 3.43, 21.345], [4.947, 9.159, 16.184], [4.939, 6.923, 22.931], [6.435, 1.765, 17.676], [2.273, 5.174, 21.829], [8.991, 3.436, 19.308], [6.073, 4.913, 18.063], [3.491, 6.877, 19.071], [6.405, 3.423, 21.542], [10.191, 6.923, 22.927], [1.398, 7.729, 15.504], [9.388, 5.579, 16.292], [7.617, 1.702, 19.636], [1.44, 3.571, 18.15], [8.931, 3.422, 21.348], [0.747, 5.024, 17.04], [1.028, 1.697, 17.341], [7.521, 5.173, 21.831], [3.433, 10.231, 19.006], [8.934, 10.421, 21.347], [0.835, 5.174, 23.352], [7.476, 4.896, 19.711], [8.81, 10.359, 19.239], [0.834, 1.672, 23.358], [6.091, 8.674, 23.357], [6.408, 10.422, 21.539], [4.934, 3.423, 22.929], [-0.19, 8.971, 18.848], [1.971, 10.31, 17.642], [6.41, 6.924, 21.544], [4.942, 10.421, 22.929], [1.158, 10.423, 21.543], [3.684, 10.42, 21.348], [9.141, 8.224, 16.268], [8.934, 6.924, 21.345], [10.386, 3.188, 16.214], [2.277, 8.674, 21.831], [2.27, 1.674, 21.832], [5.032, 0.36, 17.877], [2.59, 5.187, 19.788], [1.16, 6.925, 21.537], [1.202, 6.888, 18.027], [10.185, 3.422, 22.931], [7.85, 3.549, 17.599], [7.526, 8.673, 21.832], [0.841, 8.672, 23.354], [7.648, 8.866, 19.81], [5.914, 6.243, 14.96], [5.383, 6.429, 19.144], [10.326, 10.64, 16.453], [7.775, 1.715, 15.592], [7.011, 7.158, 19.51], [3.843, 3.672, 15.657], [3.028, 2.317, 16.868], [7.763, 10.648, 17.596], [8.439, 10.234, 15.688], [3.938, 10.455, 15.218], [3.685, 0.428, 13.382], [0.684, 8.83, 16.942], [3.69, 2.574, 13.824], [2.162, 5.004, 15.564], [7.4, 4.912, 14.533], [2.771, 6.692, 14.512], [4.248, 3.944, 12.436], [2.524, 8.579, 19.807], [1.94, 6.676, 12.738], [4.337, 5.132, 14.089], [5.369, 0.932, 12.479]]}, "run_times": ["melt and quench of 2 cells with the learned potential PET-MAD, 64 runs (165 atoms): 2,043 to 7,352 s each on 4 vCPUs (AMD EPYC, Intel Xeon).", "r²SCAN relaxation, 126 runs (165 atoms): 115 to 735 s each on 16 vCPUs (AMD EPYC, Intel Xeon).", "HSE06 single point, 3 runs (165 atoms): 440 to 572 s each on 16 vCPUs (AMD EPYC)."]}